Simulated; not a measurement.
{"material": "amorphous Bi₅₃Ga₂₁Ta₁₈Pb₈ oxide", "family": "optical oxide films and glasses", "design": {"base": "Bi", "second": "Ta", "second_percent": 18, "third": "Ga", "third_percent": 21, "fourth": "Pb", "fourth_percent": 8}, "nominal_atomic_percent": {"Bi": 20.08, "Ga": 7.95, "O": 62.12, "Pb": 3.03, "Ta": 6.82}, "method": "One cell of this glass, which learned potentials quenched from the melt and DFT then relaxed. One cell's values scatter about the glass's. Springs kept the hot anions from pairing. So fast a quench leaves more disorder than a real glass has, and the composition may really crystallise or unmix. VASP then calculated the cells in r²SCAN+rVV10 at one k-point, without spin. A cell counts as relaxed if no force is over 0.15 eV/Å. A learned potential proposes how the ions follow a strain or a field, and directions in which it slides are pinned. That can leave one cell's modulus a fifth too high. The moduli are Voigt's averages, an upper bound. Neighbours are counted within 1.32 times the cation's usual distance to its three nearest anions, and their means are over the cations. The mean bond length averages each kind of bond's median. The formation energy is from the elements' crystals and molecules, whose runs had their own cutoff and k-meshes, with no correction. The electrons' responses are plain r²SCAN's. ε∞ and the Born charges are from our DFT code, by perturbation theory on a 3×3×3 mesh, and the ions' part of κ from its r²SCAN+rVV10 forces at one k-point. For the charges and the ions' part, our DFT code first relaxed each cell's atoms and volume again, in r²SCAN+rVV10. ε∞, the other values and any relaxed structure shown are of the cells as VASP had relaxed them. The spectrum is VASP's, of independent electrons on a 2×2×2 mesh, with the empty bands raised by HSE06's shift. Tauc's line is fitted where α is 30,000 to 200,000 per cm, and no gap is given where it ends well below the cells' lowest transitions. The index is at 633 nm, from our DFT code's ε∞, with that spectrum's dispersion.", "check_against_measurements": {"summary": "Against measurements on dense films and bulk glasses of oxides and oxynitrides, this method's mean error, and its root-mean-square error in a change, were: density 1% low and 5% (45 cases); Young's modulus 18% low and 21% (29 cases); index 1% high and 3% (34 cases); dielectric constant κ 3% low and 37% (76 cases); Tauc gap 13% low and 23% (31 cases, and 1 with no value). Over amorphous materials of all sorts, they were 1% high and 2% for 50 bond lengths, and 1% high and 13% for 53 coordination numbers. No formation energy or thermal conductivity was compared. Those cases had ε∞, the Born charges and the forces from VASP, so the index and κ with our DFT code's haven't been compared with measurements.", "properties": {"density": {"bar": "met", "least_change_taken_as_resolved": "12%"}, "Young's modulus": {"bar": "missed, with an error in a change of 21% (23% among films), against a bar of 11% and 64% for predicting no change", "least_change_taken_as_resolved": "26%"}, "refractive index": {"bar": "missed, with an error in a change of 4.1% among films, against a bar of 3.5% and 19% for predicting no change", "least_change_taken_as_resolved": "7%"}, "dielectric constant κ": {"bar": "missed, with an error in a change of 37% (45% among films), against a bar of 15% and 90% for predicting no change", "least_change_taken_as_resolved": "57%"}, "Tauc gap": {"bar": "missed, with an error in a change of 23%, against a bar of 9% and 39% for predicting no change", "least_change_taken_as_resolved": "26%"}, "mean bond length": {"bar": "missed, with an error in a change of 2.7% among films, against a bar of 2% and 22% for predicting no change", "least_change_taken_as_resolved": "4%"}, "mean coordination number": {"bar": "missed, with an error in a change of 13% (15% among films), against a bar of 10% and 69% for predicting no change", "least_change_taken_as_resolved": "17%"}}}, "atoms_in_the_cell": {"Bi": 21, "Ga": 8, "O": 64, "Pb": 3, "Ta": 7}, "density_g_per_cm3": 8.141, "youngs_modulus_gpa": 62.102, "mean_coordination": 5.308, "mean_bond_length_angstrom": 2.197, "formation_energy_ev_per_atom": -1.866, "static_dielectric_constant": 31.547, "refractive_index": 2.297, "tauc_gap_ev": 3.674, "bulk_modulus_gpa": 53.905, "shear_modulus_gpa": 23.74, "electronic_dielectric_constant": 4.959, "hse06_gap_between_levels_at_gamma_ev": 3.602, "failures": [], "structure_from_the_learned_potential": {"cubic_cell_side_angstrom": 11.888, "positions_angstrom": {"Bi": [[10.055, 0.533, 10.304], [3.127, 4.526, 9.893], [9.937, 3.107, 7.025], [6.572, 4.141, 7.686], [9.66, 6.759, 2.524], [4.609, 5.127, 2.615], [10.918, 10.37, 7.435], [4.146, 0.823, 8.348], [2.808, 9.5, 7.059], [1.462, 10.947, 10.191], [7.468, 8.879, 4.969], [5.443, 10.64, 10.425], [2.705, 4.654, 5.928], [10.982, 9.987, 0.865], [7.567, 11.7, 1.309], [9.332, 7.463, 10.369], [6.426, 5.45, 11.081], [0.141, 5.626, 0.205], [3.799, 10.118, 3.318], [9.776, 0.753, 3.869], [1.515, 1.188, 1.318]], "Ga": [[7.925, 9.577, 8.082], [1.128, 7.426, 9.525], [2.07, 1.696, 4.132], [4.727, 7.44, 5.285], [6.893, 1.743, 10.152], [5.829, 7.522, 7.965], [9.389, 3.891, 10.025], [0.365, 2.907, 10.194]], "O": [[6.579, 7.285, 6.226], [7.464, 8.153, 2.674], [6.914, 10.232, 6.669], [3.807, 0.175, 10.427], [5.456, 10.148, 1.958], [10.975, 4.114, 11.032], [1.526, 11.769, 8.189], [5.424, 8.99, 4.503], [4.977, 7.076, 1.784], [9.184, 5.087, 3.889], [2.771, 8.849, 1.918], [2.688, 3.468, 4.146], [9.912, 7.777, 4.576], [9.626, 11.748, 0.5], [5.928, 3.158, 9.49], [10.671, 2.713, 9.04], [11.043, 5.07, 1.949], [1.773, 7.875, 11.248], [1.648, 9.04, 8.763], [0.834, 11.135, 1.1], [8.669, 4.475, 8.311], [11.666, 7.866, 2.663], [4.59, 5.7, 4.633], [10.487, 10.769, 5.354], [11.199, 1.11, 6.921], [4.262, 3.36, 6.649], [8.243, 1.99, 2.659], [11.216, 10.471, 10.205], [9.416, 8.676, 7.536], [11.212, 7.084, 9.29], [7.038, 7.309, 11.769], [6.706, 8.697, 9.068], [0.175, 1.153, 10.858], [1.089, 9.468, 3.962], [10.206, 10.177, 2.881], [8.153, 1.968, 7.445], [4.21, 10.549, 8.235], [1.952, 5.92, 8.925], [1.677, 3.828, 11.231], [6.698, 4.486, 2.555], [10.417, 7.26, 0.206], [8.481, 2.415, 10.72], [6.512, 0.553, 11.554], [7.001, 3.38, 5.166], [0.453, 1.758, 3.139], [9.712, 2.695, 4.671], [0.914, 3.313, 6.319], [4.155, 7.752, 7.126], [7.451, 9.82, 0.28], [11.824, 8.697, 6.252], [2.95, 0.674, 2.844], [8.083, 0.307, 5.138], [2.217, 0.945, 5.807], [1.651, 2.558, 8.798], [5.931, 5.942, 8.967], [8.762, 11.245, 8.143], [2.31, 6.393, 1.9], [1.097, 6.218, 4.494], [3.109, 8.062, 4.487], [8.569, 5.462, 10.729], [5.604, 0.8, 6.453], [4.609, 8.732, 11.698], [3.874, 5.934, 11.431], [6.323, 0.4, 8.913]], "Pb": [[5.043, 2.243, 4.857], [11.661, 4.094, 3.914], [10.665, 6.886, 6.801]], "Ta": [[1.631, 7.546, 3.334], [7.378, 0.304, 6.854], [1.076, 1.622, 7.204], [11.147, 9.262, 4.321], [3.273, 7.571, 0.465], [6.34, 8.518, 1.251], [8.017, 3.619, 3.648]]}}, "structure_relaxed_by_dft": {"cubic_cell_side_angstrom": 11.703, "positions_angstrom": {"Bi": [[10.008, 0.467, 10.117], [3.176, 4.5, 9.422], [9.614, 2.828, 6.822], [6.501, 4.265, 7.673], [9.152, 6.612, 2.237], [4.738, 4.993, 2.73], [10.912, 9.779, 7.446], [3.87, 0.969, 8.101], [2.813, 9.319, 6.852], [1.7, 10.822, 10.028], [7.062, 8.917, 4.939], [5.251, 10.635, 10.445], [2.078, 4.856, 5.819], [10.979, 9.818, 0.763], [7.461, 11.594, 1.405], [8.952, 7.453, 10.315], [6.22, 5.293, 11.148], [0.18, 5.323, 11.534], [3.302, 10.465, 2.809], [9.911, 0.533, 4.124], [2.331, 1.448, 0.874]], "Ga": [[7.863, 9.583, 8.276], [0.97, 7.297, 9.33], [2.269, 1.894, 3.857], [4.625, 7.177, 5.369], [6.821, 1.831, 10.026], [5.678, 7.583, 8.087], [9.243, 3.911, 9.915], [0.671, 2.587, 9.742]], "O": [[6.492, 7.317, 6.381], [7.105, 8.246, 2.723], [6.936, 10.215, 6.807], [3.494, 0.586, 10.251], [5.177, 10.183, 1.89], [10.997, 3.702, 10.418], [1.459, 11.692, 7.936], [4.922, 8.9, 4.752], [4.807, 6.933, 1.791], [9.374, 5.043, 3.775], [2.522, 8.469, 2.046], [2.682, 3.705, 4.105], [9.249, 7.645, 4.466], [9.449, 11.376, 0.419], [5.978, 3.435, 9.666], [11.092, 1.928, 8.284], [10.324, 4.998, 1.235], [1.7, 7.75, 11.012], [1.255, 8.81, 8.318], [2.306, 11.041, 0.926], [9.125, 4.448, 8.15], [11.259, 7.381, 2.799], [5.05, 5.509, 4.715], [9.984, 10.256, 5.366], [11.274, 0.804, 5.799], [4.656, 3.334, 7.062], [7.893, 1.88, 2.706], [11.071, 10.182, 10.07], [9.28, 8.476, 7.971], [10.994, 6.677, 9.91], [6.998, 7.211, 0.082], [6.437, 8.872, 9.175], [0.658, 0.981, 10.771], [0.96, 9.085, 3.994], [10.081, 9.933, 2.776], [7.685, 2.181, 7.828], [3.859, 10.352, 8.344], [1.693, 5.773, 8.639], [1.833, 3.641, 10.848], [6.905, 4.622, 2.538], [9.845, 8.077, 0.453], [8.515, 2.323, 10.524], [6.357, 0.753, 11.509], [7.343, 3.448, 5.276], [0.906, 1.592, 2.63], [9.903, 2.711, 4.191], [0.5, 3.371, 6.116], [3.992, 7.546, 7.225], [7.035, 9.79, 0.135], [11.373, 8.149, 6.092], [3.592, 1.109, 2.789], [8.387, 0.757, 5.655], [2.394, 1.29, 5.628], [1.959, 2.628, 8.325], [5.801, 6.027, 9.102], [8.556, 11.293, 8.531], [2.063, 6.092, 1.88], [0.582, 5.825, 4.59], [2.819, 7.043, 4.676], [8.397, 5.345, 10.705], [5.548, 0.743, 6.205], [4.398, 8.556, 11.584], [3.734, 5.751, 11.246], [6.024, 0.504, 8.881]], "Pb": [[5.084, 2.58, 4.99], [11.526, 3.963, 3.099], [10.197, 6.186, 5.974]], "Ta": [[1.484, 7.278, 3.334], [7.176, 0.435, 7.045], [0.917, 1.577, 6.839], [10.728, 8.895, 4.252], [3.103, 7.301, 0.497], [6.049, 8.485, 1.218], [8.12, 3.528, 3.601]]}}, "run_times": ["r²SCAN response to a field in our DFT code, 8 runs (98 to 103 atoms): 39 to 53 s each on one H100.", "r²SCAN+rVV10 relaxation in our DFT code, 4 runs (98 to 103 atoms): 119 to 600 s each on 8 vCPUs (AMD EPYC, Intel Xeon).", "r²SCAN+rVV10 force constants in our DFT code, along moves proposed by the learned potential PET-MAD-S 1.6, 4 runs (98 to 103 atoms): 177 to 461 s each on 8 vCPUs (AMD EPYC, Intel Xeon)."]}